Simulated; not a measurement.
{"formula": "CoNi5Rh2", "space_group": "I4/mmm", "property": "magnetic ground state among collinear orders", "method": {"name": "r²SCAN", "program": "dft", "known_error": "On metals of V to Ni other than oxides and halides in our tests, it told rightly whether a magnet has a net moment or is an antiferromagnet in 82 of 96, made strong magnets' net moments 14% too large on average, and gave moments to 13 of 22 that have no magnetic order. Its competing phases and elements may have used any of our builds. Put on one zero, their energies agreed within 0.13 meV per atom in nine of ten, but about one magnetic run in fifty ended in another state."}, "notes": ["The moments are spins alone, and a site's is that within a sphere whose radius is about 0.4 of its atom's shortest bond.", "A label such as Ni1 counts that element's sites, in the structure's order.", "Moments that are too large can reverse the polarisation's sign, as they do in iron.", "r²SCAN puts the magnetic metals Cr, Fe and Co too low in energy beside many of their compounds, so one that has been made can seem unstable, most of all where that element is among its competing phases.", "In our tests r²SCAN made most magnetic metals' net moments too large, a few by over half. A weak moment can be several times too large, and even a large one may not be real."], "caution": "Some of these results are doubtful; see the notes after them.", "structure": {"cell": {"a": 3.651, "c": 13.878}, "sites": [["Co", "2a", 0, 0, 0], ["Ni", "2b", 0, 0, 0.5], ["Ni", "8g", 0, 0.5, 0.1178], ["Rh", "4e", 0, 0, 0.2501]], "relaxed_in": "r²SCAN", "starting_structure": "a calculated one from the Alexandria database"}, "values": {"magnetic_order": "ferromagnetic", "kind_of_order_is_decided_in_this_method": true, "net_moment_μB_per_formula_unit": 7.72, "magnetisation_T": 0.97, "site_moments_μB": {"Co": 2.1, "Ni1": 0.75, "Ni2": 0.92, "Rh": 0.87}, "spin_polarisation_at_fermi_level_percent": -64, "list_of_orders": [{"order": "parallel spins", "energy_meV_per_magnetic_atom": 0}, {"order": "spins opposed in none of the Co–Ni2 pairs at 2.45 Å, none of the Co–Co pairs at 3.65 Å and all of the Ni2–Ni2 pairs at 3.67 Å (no moment on Rh)", "energy_meV_per_magnetic_atom": 49}, {"order": "Co opposed to Ni and Rh (spins opposed in all of the Co–Ni2 pairs at 2.45 Å, none of the Co–Co pairs at 3.65 Å and none of the Ni2–Ni2 pairs at 3.67 Å) (0.7 μB on Ni)", "energy_meV_per_magnetic_atom": 120}]}, "ground_state": {"method": "r²SCAN", "program": "dft", "energy_above_hull_meV_per_atom": 36}, "notes_on_the_results": {"notes": ["By their coarse meshes of k-points, the list's energies can be several meV off.", "The polarisation is averaged over about 0.1 eV, and is negative since it favours the minority spin.", "This is the lowest state found from 36 collinear starts. The list's distances and energies, per Co or Ni atom, are from rougher runs with fewer k-points, on the structure relaxed from parallel spins. With the two compared states relaxed and with the full k-points, the best other state lies 47 meV per Co or Ni atom higher. The list leaves out further states, from +120 up.", "The ground state leaves out spin–orbit coupling, which is strong on Rh, and can change or remove the moments, and with them the order and any gap."]}}